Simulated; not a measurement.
{"formula": "CuInSnSe4", "space_group": "Imma", "property": "relaxed structure and formation energy", "method": {"name": "r²SCAN+rVV10", "program": "dft"}, "notes": ["A learned potential took the relaxation's first steps, and DFT finished it. No distortion of lower symmetry was looked for, except any that an order of spins or orbitals brings, so the crystal may be unstable against one.", "The values with spin–orbit coupling rest on a further run, with no atom moved. All the others leave it out.", "The hull is built from a list of measured and predicted phases of these elements, in the same method. Most of those were relaxed by a learned potential and then loosely by DFT, which in a few left the potential's cell as it was.", "In our tests the cohesive energies of 22 transition metals missed by 0.4 eV per atom on average, and a compound carries its elements' errors in proportion.", "A label such as Se1 counts that element's sites, in the structure's order.", "The formation energy is relative to fcc Cu, fcc In, grey Sn and trigonal Se.", "r²SCAN+rVV10 puts Cu's and Ag's filled d levels too high, so such a compound's gap is typically 0.6 to 1.1 eV too narrow, and can close."], "caution": "Some of these results are doubtful; see the notes after them.", "values": {"formation_energy_eV_per_atom": -0.494, "energy_above_hull_meV_per_atom": 3, "cohesive_energy_eV_per_atom": 3.5, "band_gap_eV": 0.14, "gap_is_direct": false, "least_direct_gap_eV": 0.35, "density_g_per_cm3": 6.1, "volume_Å3_per_atom": 23.84, "magnetic_order": "none", "formation_energy_with_spin_orbit_eV_per_atom": -0.491, "band_gap_with_spin_orbit_eV": 0.14, "least_direct_gap_with_spin_orbit_eV": 0.28, "dimensions_of_bonding": 3, "is_polar": false, "nearest_neighbours_Å": {"Cu–Se": 2.4, "Sn–Se": 2.7, "In–Se": 2.72}, "neighbours": {"Cu": "4 Se (2 at 2.40 and 2 at 2.45 Å) [CuSe₄ tetrahedron]", "In": "6 Se (4 at 2.72 and 2 at 2.76 Å) [InSe₆ octahedron]", "Sn": "6 Se (2 at 2.70 and 4 at 2.74 Å) [SnSe₆ octahedron]", "Se1": "1 Cu at 2.40 Å, 1 Sn at 2.70 Å and 2 In at 2.72 Å", "Se2": "1 Cu at 2.45 Å, 2 Sn at 2.74 Å and 1 In at 2.76 Å"}, "shortest_distances_of_other_pairs_Å": {"In–In": 3.89, "In–Sn": 3.89, "Sn–Sn": 3.91}, "lowest_mixture_of_other_formulas": [{"formula": "CuInSe2", "space_group": "I-42d", "share_of_atoms": 0.571, "formation_energy_eV_per_atom": -0.537, "structure_is_from": "the Materials Project"}, {"formula": "SnSe2", "space_group": "P-3m1", "share_of_atoms": 0.429, "formation_energy_eV_per_atom": -0.443, "structure_is_from": "the Materials Project"}], "energy_above_that_mixture_meV_per_atom": 3}, "measured": ["Measured on CuInSnSe4 (tetragonal): band gap 0.71 eV.", "Measured on CuInSnSe4 (tetragonal): density 5.7 g/cm³ (experimental).", "Measured on CuInSnSe4 (tetragonal): density 5.58 g/cm³ (calculated from X-ray cell)."], "structure": {"cell": {"a": 7.771, "b": 7.816, "c": 10.991}, "sites": [["Cu", "4e", 0, 0.25, 0.6336], ["In", "4c", 0.25, 0.25, 0.25], ["Sn", "4a", 0, 0, 0], ["Se", "8h", 0, 0.0059, 0.2452], ["Se", "8i", 0.247, 0.25, 0.999]], "relaxed_in": "r²SCAN+rVV10", "before_relaxation": {"source": "a calculated one from the Alexandria database", "space_group": "Imma", "cell": {"a": 7.895, "b": 7.936, "c": 11.186}, "sites": [["Cu", "4e", 0, 0.25, 0.6339], ["In", "4c", 0.25, 0.25, 0.25], ["Sn", "4a", 0, 0, 0], ["Se", "8h", 0, 0.0064, 0.2448], ["Se", "8i", 0.2466, 0.25, 0.9994]]}}, "notes_on_the_results": {"notes": ["With a gap as narrow as this crystal's, r²SCAN+rVV10 can put the wrong valley lowest, as it does in Ge.", "Through its 4 Se, Cu shares corners with 6 In and 6 Sn. Through its 6 Se, In shares edges with 2 In and 4 Sn, and corners with 6 Cu. Through its 6 Se, Sn shares edges with 4 In and 2 Sn, and corners with 6 Cu.", "Another structure of this formula, one from the Materials Project in space group I-4, lies 11 meV per atom above the crystal.", "No moments survive from a start with parallel spins.", "The band gap is indirect, from a point near k = (0, 0.5, 0) to Γ. The least direct gap lies at Γ. Here k is in the reciprocal axes of the conventional cell.", "Spin–orbit coupling changes the gap by at most a third, and on average narrows the direct gaps by under a third of the least one, so the bands are taken not to be inverted by it."], "on_the_method": {"known_error": "On compounds with a large volume per atom in our tests, it missed measured formation enthalpies by 0.06 eV per atom and volumes by 1.7% on average. Its competing phases and elements may have used any of our builds. Put on one zero, their energies agreed within 0.13 meV per atom in nine of ten, but about one magnetic run in fifty ended in another state."}}, "run_times": {"relaxation_and_ground_state": ["The learned potential PET-MAD, first guess at the structure, which DFT may not use (14 atoms): 14 s on 4 vCPUs (AMD EPYC).", "r²SCAN+rVV10 single point, 6 runs (14 atoms): from 13 s (48 k-points, light settings) to 24 s (128 k-points) on 4 vCPUs (AMD EPYC), summing to 1.9 min.", "r²SCAN+rVV10 relaxation (14 atoms, 4×4×4 k-mesh, 5 steps): 11 s on 16 vCPUs (AMD EPYC).", "r²SCAN+rVV10 single point with band energies, 2 runs (14 atoms, 4×4×4 k-mesh): 7 s (bands at 18 k-points) and 9 s (bands at 93 k-points) on 16 vCPUs (AMD EPYC).", "r²SCAN+rVV10 single point with band energies (14 atoms, 4×4×4 k-mesh, bands at 11 k-points): 21 s on 4 vCPUs (AMD EPYC).", "r²SCAN+rVV10+SOC single point with band energies, 2 runs (14 atoms, 48 k-points): 20 s (bands at 11 k-points) and 27 s (with a search for the band edges over many further k-points) on 16 vCPUs (AMD EPYC).", "Together these used 30 vCPU-minutes."]}}